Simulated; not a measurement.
{"formula": "PbTaSe2", "space_group": "P-6m2", "property": "sound speeds, the Debye temperature, and rough estimates of the thermal conductivity", "method": {"name": "Christoffel's equation for sound, starting from the crystal as relaxed in OFR2", "program": "VASP 6.6.1", "run_in": "OFR2", "by_quantity": ["Debye temperature, longitudinal speed of sound, transverse speed of sound: OFR2, from the elastic constants"], "in_general": "The elastic constants, from strained cells in the ground state's own method, give the speeds and the Debye temperature. Cahill's model gives the conductivity of a glass, and Slack's formula a rough one for the crystal, with no scattering calculated and the anharmonicity guessed from Poisson's ratio. In our test on 51 measured crystals, with r²SCAN's elastic constants, Slack's was typically off by a factor of 2.6, either way. The ground state's own program gives the stresses. Our own scripts fit the elastic constants to them, and apply the published formulas."}, "structure": {"cell": {"a": 3.434, "c": 9.314}, "sites": [["Pb", "1a", 0, 0, 0], ["Ta", "1d", "1/3", "2/3", 0.5], ["Se", "2g", 0, 0, 0.3228]], "relaxed_in": "OFR2", "starting_structure": "a measured one from the Crystallography Open Database"}, "values": {"longitudinal_sound_speed_of_a_polycrystal_in_km/s": 3.24, "shear_sound_speed_of_a_polycrystal_in_km/s": 1.54, "Debye_mean_of_the_sound_speeds_in_km/s": 1.52, "highest_sound_speed_in_any_direction_in_km/s": 4.24, "lowest_sound_speed_in_any_direction_in_km/s": 0.72, "acoustic_impedance_of_a_polycrystal_in_MRayl": 30.9, "Debye_temperature_from_the_elastic_constants_in_K": 157, "least_lattice_thermal_conductivity_at_300_K_by_Cahill's_model_in_W/(m_K)": 0.41, "lattice_thermal_conductivity_at_300_K_by_Slack's_formula_in_W/(m_K)": null}, "notes_on_the_results": {"notes": ["Sound, from the elastic constants by VASP's OFR2: in a polycrystal 3.24 km/s lengthwise and 1.54 in shear, from a bulk modulus of 69.9 GPa, a shear modulus of 22.7 GPa and a density of 9.53 g/cm³. Its acoustic impedance is 30.9 MRayl.", "The three waves' speeds in km/s are 3.78, 2.22 and 0.72 along a; 4.24, 0.72 and 0.72 along c. Over all directions they range from 0.72 to 4.24.", "Debye temperature: 157 K, from a mean speed of 1.52 km/s, which is over the single crystal's directions and weights the slowest waves most.", "Cahill's model gives 0.41 W/(m K) at 300 K for the conductivity that its lattice would have as a glass, which is roughly the least that it could have.", "In OFR2 it is a metal, whose electrons carry and scatter heat, so Slack's estimate is left out."]}, "run_times": {"this_calculation": ["The learned potential PET-OMat, finite-difference Hessian to precondition DFT's relaxation, 4 runs (4 atoms): 12 to 14 s each on 4 vCPUs (AMD EPYC), summing to 52 s.", "VASP, OFR2 relaxation in a fixed cell for the elastic constants, 2 runs (4 atoms, 3,528 k-points): 7.3 min (2 steps) and 11 min (3 steps) on 16 vCPUs (Intel Xeon).", "VASP, OFR2 relaxation in a fixed cell for the elastic constants, 2 runs (4 atoms, 3,528 k-points): 19 min (3 steps) and 69 min (4 steps) on 32 vCPUs (AMD EPYC).", "Together these used 52 vCPU-hours."]}}